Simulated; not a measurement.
{"formula": "SnVSe2", "space_group": "P6_3/mmc", "property": "band gap", "method": {"name": "HSE06, without phonons or spin–orbit coupling", "program": "dft", "known_error": "In our tests HSE06 left no gap in two magnets that are measured to have one of about 1 eV or more."}, "notes": ["The calculation keeps the crystal's symmetry, so it could miss a gap that needs orbitals or charges to order, or atoms to pair.", "The remaining notes are on the crystal's structure and ground state.", "Without a U, r²SCAN can turn an insulating sulfide or selenide with moments into a metal, as r²SCAN did GaV₄S₈ in our tests, though most such metals had no gap in HSE06 either.", "r²SCAN can give a metal moments that are too large, or that the real one lacks, and can choose the wrong order."], "caution": "The crystal's structure or ground state is in some doubt; see the notes after the results.", "structure": {"cell": {"a": 3.412, "c": 17.936}, "sites": [["Sn", "2a", 0, 0, 0], ["V", "2c", "1/3", "2/3", 0.25], ["Se", "4e", 0, 0, 0.1642]], "relaxed_in": "r²SCAN", "starting_structure": "a calculated one, made by putting other elements into a structure from the Materials Project or the Crystallography Open Database and relaxing it with the learned potential PET-OMat"}, "values": {"band_gap_eV": 0.0}, "ground_state": {"method": "r²SCAN", "program": "dft", "energy_above_hull_meV_per_atom": 134, "band_gap_eV": 0.0, "band_gap_with_spin_orbit_eV": 0.0, "magnetic_order": "antiferromagnetic"}, "notes_on_the_results": {"notes": ["The remaining notes are on the crystal's structure and ground state.", "In its magnetic order, a distortion strains the crystal by up to 0.9% and shifts atoms by up to 0.08 Å, which is averaged out in the structure that is given."]}, "run_times": {"this_property": ["HSE06 single point with band energies, 2 runs (16 atoms, 64 k-points, bands at 5 k-points, spin-polarised): 65 to 70 s each on 32 vCPUs (AMD EPYC).", "PBEsol+U single point, 4 runs (16 atoms, 15 k-points, spin-polarised): 4 to 17 s each on 4 vCPUs, summing to 46 s.", "PBEsol+U search for the lowest filling of the orbitals (16 atoms, 15 k-points, spin-polarised, light settings): 1.7 min on 4 vCPUs (Intel Xeon 6975P-C).", "Together these used 82 vCPU-minutes."]}}